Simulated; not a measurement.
{"formula": "BaSrAg10", "space_group": "Pmmm", "property": "electric field gradients and quadrupole couplings", "method": {"name": "r²SCAN", "program": "dft", "known_error": "In our tests on 74 crystals, 83 quadrupole couplings of various elements lay typically 10% from the measured ones, and within 25% four times in five, though small ones can be far off."}, "notes": ["The gradients are for atoms at rest. Vzz is the tensor's principal value of largest size. A coupling is the size of eQVzz/h, for the isotope's tabulated quadrupole moment Q (Stone, IAEA, INDC(NDS)-0833, 2021). A site's number counts its element's sites in the structure's order."], "caution": "Some of these results are doubtful; see the notes after them.", "structure": {"cell": {"a": 4.613, "b": 5.768, "c": 9.981}, "sites": [["Ba", "1a", 0, 0, 0], ["Sr", "1g", 0, 0.5, 0.5], ["Ag", "1d", 0.5, 0, 0.5], ["Ag", "1f", 0.5, 0.5, 0], ["Ag", "2q", 0, 0, 0.3383], ["Ag", "2r", 0, 0.5, 0.1721], ["Ag", "4v", 0.5, 0.2524, 0.2545]], "relaxed_in": "r²SCAN", "starting_structure": "a calculated one from the Alexandria database"}, "values": {"sites": {"Ba": {"Vzz_1e21_V_per_m2": 8.37, "asymmetry": 0.05, "Vzz_axis": "along a", "isotope": "137Ba", "quadrupole_coupling_size_MHz": 47.8, "highest_NQR_line_MHz": 23.9}, "Sr": {"Vzz_1e21_V_per_m2": 4.8, "asymmetry": 0.0, "isotope": "87Sr", "quadrupole_coupling_size_MHz": 35.4, "highest_NQR_line_MHz": 5.9}, "Ag1": {"Vzz_1e21_V_per_m2": 7.85, "asymmetry": 0.69}, "Ag2": {"Vzz_1e21_V_per_m2": 10.3, "asymmetry": 0.68}, "Ag3": {"Vzz_1e21_V_per_m2": -8.51, "asymmetry": 0.19}, "Ag4": {"Vzz_1e21_V_per_m2": -8.95, "asymmetry": 0.07}, "Ag5": {"Vzz_1e21_V_per_m2": 9.22, "asymmetry": 0.65}}}, "ground_state": {"method": "r²SCAN", "program": "dft", "energy_above_hull_meV_per_atom": 0, "magnetic_order": "none"}, "notes_on_the_results": {"notes": ["At Sr, Ag1, Ag2, Ag3, Ag4 and Ag5, a coarser mesh of k-points may change the gradient by up to a quarter, or by 0.04 × 10²¹ V/m² where it is small."]}, "run_times": {"this_property": ["r²SCAN single point with electric field gradients, 2 runs (12 atoms): 22 s (336 k-points) and 26 s (720 k-points) on 16 vCPUs (Intel Xeon)."]}}